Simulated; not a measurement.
{"material": "amorphous Zr₅₇Al₃₂Nb₁₁ oxide", "nominal_atomic_percent": {"Al": 11.05, "Nb": 3.8, "O": 65.46, "Zr": 19.69}, "how_its_cells_were_made": "The learned potential PET-MAD-S 1.6 cooled 6 melts of about 101 atoms (starting temperature 3600 to 3900 K) at 78 to 86 K/ps, with its pressure corrected to DFT's, to 45% of their starting temperature, and then to 300 K in a few ps. VASP, in r²SCAN+rVV10 without spin, then relaxed each glass's atoms and volume at 0 K. Springs kept the hot anions from pairing. So fast a quench leaves more disorder than a real glass has, and the composition may really crystallise or unmix.", "cell": "Number 4 of 6. One cell's values scatter about the glass's.", "atoms_in_the_cell": {"Al": 11, "Nb": 3, "O": 64, "Zr": 20}, "structure": {"method": "A learned potential's quench, last relaxed in r²SCAN+rVV10 by our DFT code.", "cubic_cell_side_angstrom": 10.403, "positions_angstrom": {"Al": [[6.78, 8.62, 8.79], [1.39, 7.56, 4.9], [2.67, 8.65, 9.35], [10.35, 10.02, 4.77], [6.05, 10.37, 5.45], [1.63, 1.83, 5.48], [2.7, 3.34, 3.42], [4.73, 0.33, 10.25], [0.1, 6.55, 0.66], [2.37, 4.93, 9.81], [3.82, 0.13, 7.06]], "Nb": [[5.12, 2.93, 1.12], [5.13, 6.09, 9.71], [0.13, 6.5, 7.65]], "O": [[8.56, 1.65, 1.55], [6.33, 2.9, 2.78], [0.73, 8.2, 7.74], [6.54, 4.62, 0.86], [7.41, 1.4, 5.02], [6.52, 7.05, 5.78], [6.63, 5.0, 8.58], [3.82, 3.85, 4.77], [9.79, 6.18, 9.42], [8.97, 3.48, 3.19], [1.57, 10.24, 9.36], [5.01, 1.36, 6.35], [4.61, 6.56, 1.12], [9.26, 5.24, 1.27], [3.76, 1.71, 0.55], [4.73, 5.31, 6.91], [6.55, 4.62, 4.58], [5.55, 7.42, 8.32], [6.79, 7.23, 10.25], [3.5, 8.94, 7.8], [9.8, 7.88, 1.6], [7.42, 9.4, 1.96], [4.36, 9.49, 5.5], [1.59, 5.34, 8.14], [9.38, 10.11, 6.34], [8.46, 8.58, 8.27], [6.11, 2.49, 9.68], [1.41, 3.41, 10.06], [6.95, 6.92, 2.58], [6.52, 3.2, 6.66], [6.4, 9.38, 6.98], [3.08, 3.28, 7.72], [9.89, 8.18, 4.9], [1.77, 6.95, 3.31], [6.32, 9.95, 9.8], [3.33, 6.69, 9.34], [0.82, 1.39, 1.31], [0.73, 6.02, 5.78], [8.13, 1.07, 8.15], [4.11, 1.0, 8.65], [8.93, 5.99, 3.91], [2.96, 6.95, 5.74], [7.34, 9.32, 4.53], [1.44, 3.58, 5.53], [0.17, 1.67, 7.95], [3.99, 9.11, 0.18], [8.89, 3.14, 9.98], [9.64, 10.04, 3.11], [4.19, 4.3, 9.85], [5.99, 1.03, 1.24], [2.14, 9.49, 2.21], [1.67, 9.4, 4.83], [10.39, 1.45, 5.03], [1.37, 8.1, 0.17], [2.29, 0.92, 6.78], [8.99, 3.9, 6.11], [1.09, 3.85, 2.93], [4.39, 8.51, 2.85], [9.34, 10.22, 10.19], [2.62, 1.62, 3.97], [8.74, 6.39, 6.93], [5.34, 0.73, 3.85], [3.84, 3.75, 2.16], [1.68, 5.75, 0.83]], "Zr": [[8.61, 8.02, 3.17], [2.76, 7.48, 1.72], [10.06, 10.07, 8.34], [5.06, 2.95, 8.05], [7.72, 1.19, 10.14], [5.87, 8.25, 1.45], [8.12, 8.36, 6.25], [8.82, 1.89, 6.48], [7.48, 4.88, 2.79], [0.38, 9.85, 1.26], [10.23, 3.04, 1.39], [7.07, 5.19, 6.46], [3.37, 10.07, 3.72], [5.58, 2.77, 4.77], [1.98, 1.85, 8.89], [8.15, 4.92, 9.97], [7.4, 0.77, 2.94], [4.66, 7.65, 6.53], [2.79, 4.91, 6.36], [10.18, 4.46, 4.48]]}}, "density": {"method": "The volume that VASP's r²SCAN+rVV10 gave after the learned potential's quench.", "known_error": "It was 4% from the measured density (root mean square) in 45 oxide glasses and dense films.", "g_per_cm3": 5.05}, "thermal_conductivity": {"method": "Calculated by the harmonic theory of Allen and Feldman, in r²SCAN+rVV10 without spin, by our plane-wave PAW DFT code. That relaxed the cell's atoms again at its volume, to 0.003 eV/Å, and found its force constants by perturbation theory, at 500 eV and Γ. They were interpolated to 4×4×4 wavevectors, with the long-ranged forces of the Born charges. A mode's diffusivity sums its couplings to the others by the heat flux, and we gave that sum's delta function a Gaussian's standard deviation of 1.3 meV, which is four spacings of the lower half of the modes. The modes have Bose–Einstein statistics, and the structure is frozen at every temperature. Anharmonicity, the long free paths of sound waves, any electrons' heat and a film's interfaces are left out.", "known_error": "It usually reads low, and it failed its check on films. For about 55 bulk oxide glasses at room temperature, it gave a median 0.8 of the measured value, and 0.65 to 1.1 for eight in ten. About a quarter of those were measured as diffusivities, which we multiplied by our own heat capacities. For 19 oxide and nitride films the median was 0.8 too, but that range was 0.5 to 1.6, and it predicted the changes between one laboratory's films no better than assuming none. In–Zn and In–Ga–Zn oxides read 0.45 to 0.75, and no oxide of Hf or Zr could be checked. Other temperatures are nearly unchecked, and the cold values can be much lower still, as Si₃N₄'s was at 100 K.", "at_300_k_w_per_m_k": 1.1, "along_x_y_and_z_at_300_k_w_per_m_k": [1.07, 1.11, 1.11], "by_temperature_w_per_m_k": {"100 K": 0.475, "150 K": 0.706, "200 K": 0.88, "250 K": 1.01, "300 K": 1.1, "400 K": 1.21, "500 K": 1.27, "600 K": 1.31}}, "dielectric_response": {"method": "Perturbation theory in r²SCAN+rVV10 by our DFT code, on a shifted 2×2×2 mesh, with the ions' part from the harmonic modes at Γ. One soft mode can dominate that part in a cell.", "known_error": "These weren't themselves checked against measurements. In 356 oxide cells both constants were a median 2% above those of a method in VASP, whose static constant erred by about 25% against measured oxides. That one was 1.6 to 1.8 times too high for five of nine films with much La or Zr, and only 0.4 to 0.6 of the four highest measured constants, those of Nb₂O₅, SrTa₂O₆, LaLuO₃ and a bismuth borate.", "electronic_dielectric_constant": 4.38, "static_dielectric_constant": 22.1, "mean_born_charges_e": {"Al": 3.09, "Nb": 5.52, "O": -2.38, "Zr": 5.1}}, "run_times": ["r²SCAN+rVV10 relaxation, perturbation theory with a field and Allen–Feldman sums in our DFT code (98 atoms): 516 s on 16 vCPUs (AMD EPYC)."]}